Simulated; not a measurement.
{"material": "amorphous Fe₇₃B₁₇Cr₁₀", "nominal_atomic_percent": {"B": 17.0, "Cr": 10.0, "Fe": 73.0}, "how_its_cells_were_made": "The learned potential PET-OMat-S 1.0 cooled 4 melts of about 100 atoms (starting temperature 2500 to 2600 K) at 69 to 72 K/ps, with its pressure corrected to DFT's, to 45% of their starting temperature, and then to 300 K in a few ps. VASP, in r²SCAN at one k-point, with collinear spin from a ferromagnetic start, then relaxed each glass's atoms and volume at 0 K. So fast a quench leaves more disorder than a real glass has, and the composition may really crystallise or unmix.", "cell": "Number 1 of 4. One cell's values scatter about the glass's.", "atoms_in_the_cell": {"B": 16, "Cr": 10, "Fe": 71}, "structure": {"method": "A learned potential's quench, relaxed in r²SCAN by VASP.", "cubic_cell_side_angstrom": 10.215, "positions_angstrom": {"B": [[2.77, 5.03, 1.28], [3.05, 9.25, 2.76], [6.1, 7.32, 2.56], [9.5, 5.24, 8.73], [4.93, 1.06, 3.82], [0.99, 1.33, 2.62], [9.54, 8.41, 1.66], [7.25, 0.51, 1.91], [1.02, 9.52, 7.95], [0.4, 4.88, 3.67], [3.65, 2.62, 6.9], [7.8, 8.7, 4.91], [1.71, 7.18, 9.68], [9.37, 5.67, 4.64], [6.82, 8.96, 8.95], [9.73, 2.13, 6.45]], "Cr": [[3.82, 6.42, 9.8], [1.72, 8.38, 6.12], [3.53, 9.05, 0.61], [4.66, 1.75, 8.55], [7.63, 8.72, 2.73], [8.47, 4.72, 2.86], [8.99, 9.57, 8.27], [2.79, 0.47, 6.93], [4.0, 3.61, 2.91], [5.23, 9.7, 2.37]], "Fe": [[1.07, 5.97, 5.45], [6.13, 0.33, 0.14], [7.11, 1.03, 8.25], [5.81, 2.89, 4.46], [3.26, 4.28, 5.63], [9.34, 7.95, 6.21], [8.21, 9.31, 0.33], [3.52, 1.98, 4.93], [9.76, 1.42, 4.35], [8.11, 7.12, 8.83], [8.61, 3.25, 7.89], [4.22, 3.8, 0.34], [2.37, 2.75, 8.83], [4.37, 4.41, 8.21], [2.84, 6.2, 7.34], [6.92, 0.36, 4.16], [5.92, 7.97, 0.46], [7.05, 5.05, 7.98], [7.8, 2.4, 3.23], [0.02, 0.07, 6.25], [7.42, 4.51, 5.38], [0.58, 8.9, 10.0], [5.59, 5.52, 3.88], [0.84, 1.16, 0.48], [2.42, 0.34, 9.23], [4.09, 7.58, 2.98], [1.65, 0.29, 4.43], [6.42, 3.08, 9.63], [9.27, 0.37, 2.18], [9.92, 6.63, 0.18], [5.53, 7.18, 8.28], [2.02, 7.05, 1.46], [1.16, 9.47, 2.07], [9.67, 3.66, 5.11], [7.77, 1.83, 5.93], [8.35, 4.59, 0.18], [5.19, 5.57, 6.28], [5.29, 0.76, 6.13], [1.81, 7.94, 3.84], [10.06, 6.89, 2.96], [3.91, 1.41, 0.52], [1.58, 3.08, 3.75], [3.53, 6.8, 5.08], [8.41, 1.81, 0.18], [5.78, 8.2, 4.55], [7.86, 6.71, 1.43], [6.96, 9.32, 6.78], [4.61, 5.86, 1.71], [9.69, 9.08, 4.06], [0.11, 3.43, 9.77], [0.5, 6.98, 8.0], [6.42, 4.13, 1.8], [0.84, 4.3, 7.4], [2.73, 8.34, 8.39], [2.44, 5.5, 3.37], [3.85, 9.62, 4.63], [4.88, 9.62, 8.54], [2.05, 3.02, 1.24], [5.98, 3.1, 6.94], [9.86, 2.84, 2.04], [1.82, 5.11, 9.56], [7.74, 6.76, 4.09], [0.66, 4.94, 1.63], [0.24, 1.47, 8.27], [1.48, 2.34, 6.08], [4.42, 8.36, 6.59], [6.11, 5.57, 10.05], [7.06, 7.01, 6.32], [3.07, 1.06, 2.66], [5.72, 1.89, 2.03], [9.09, 5.63, 6.71]]}}, "density": {"method": "The volume that VASP's r²SCAN gave after the learned potential's quench.", "known_error": "Against 31 measured amorphous metals it was 3% high on average, and its root-mean-square error in a change was 9%.", "g_per_cm3": 7.26}}